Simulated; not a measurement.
{"formula": "NbMoB", "space_group": "Cmcm", "property": "optical response and colour of a metal", "method": {"name": "r²SCAN", "program": "dft", "known_error": "In our tests on 21 metals, its reflectance near 633 nm missed the measured one by 4 percentage points in the median, but by 19 to 28 in copper, TiN and AuAl₂, and in an earlier test by 38 in VN."}, "notes": ["The spectrum is that of independent particles, without local fields or spin–orbit coupling. The free electrons' damping isn't calculated, but taken as 0.1 eV. The transitions between bands are smeared by 0.1 eV, and their lifetimes, which would smooth peaks and dips, are left out.", "A reflectance is a flat surface's at normal incidence, and the colour is that of its mirror reflection in daylight. They and ε are means over polarisations. The film is free-standing and has that mean ε, and the sunlight is AM1.5G. The sphere is far smaller than the wavelength, and a value for a range is a mean over photon energy. The dip is the lowest clear local minimum from 390 to 750 nm, and its place is only rough.", "The lowest plasmon is taken as the first energy at which ε₁ rises through zero with an ε₂ under 2, or under 5 if that zero is sharp. The strongest peak of energy loss can lie far higher. Over 8 eV ε₁ often grazes zero, so the plasmon can be many eV wide, and another zero could have counted. Its energy hasn't been tested against measurement."], "structure": {"cell": {"a": 3.256, "b": 14.957, "c": 3.169}, "sites": [["Nb", "4c", 0, 0.0865, 0.25], ["Mo", "4c", 0, 0.2988, 0.25], ["B", "4c", 0, 0.4661, 0.25]], "relaxed_in": "r²SCAN", "starting_structure": "a calculated one from the Alexandria database"}, "values": {"unscreened_plasma_energy_of_free_electrons_eV": 4.55, "least_unscreened_plasma_energy_over_polarisations_eV": 4.37, "polarisation_of_plasmon_and_onset": "none, as they are those of the mean ε", "lowest_plasmon_eV": 23.08, "interband_onset_eV": null, "reflectance_percent": {"450 nm": 51, "550 nm": 54, "633 nm": 55, "650 nm": 55}, "permittivity_at_633_nm": {"ε1": 6.3, "ε2": 26}, "dip_in_reflectance": {"wavelength_nm": 460, "reflectance_percent": 51}, "interband_ε2": {"0.5 eV": 53, "0.75 eV": 48, "1 eV": 41, "1.25 eV": 33, "1.5 eV": 30, "2 eV": 26, "3 eV": 22, "5 eV": 15}, "colour_CIELAB": {"L*": 79, "a*": 0, "b*": 3, "C*": 3}, "sunlight_absorbed_by_an_opaque_piece_percent": 42, "daylight_through_a_10_nm_film_percent": 17, "width_of_hyperbolic_range_eV": 0.0, "absorption_of_a_small_sphere_in_water_um2_per_um3": {"400 to 700 nm": 9.7, "700 to 1350 nm": 4.2}, "mean_interband_ε2_from_800_to_2500_nm": 40}, "ground_state": {"method": "r²SCAN", "program": "dft", "energy_above_hull_meV_per_atom": 42, "magnetic_order": "none"}, "notes_on_the_results": {"notes": ["The free electrons' plasma energy is 4.55 eV (4.6 along a, 4.4 along b and 4.7 along c). The mean ε₁ first rises through zero at 1.13 eV, but with an ε₂ of 37 that is too damped to count as a plasmon. The lowest zero that is sharp, or has little loss, is the plasmon at 23.08 eV.", "The mean ε₂ of the transitions between bands is already over 1 at 0.3 eV, the lowest energy that is looked at, so no onset is given. A clear window, in which it stays under 1 just above the plasmon, is looked for only where the plasmon lies under 5 eV.", "At 633 nm, depending on the polarisation, it reflects 55% along a, 56% along b and 54% along c, a contrast of 2 points.", "The absorption of a small sphere of it in water has no strong, clear peak between 0.5 and 5 eV, but rises to 32 μm² per μm³ by 5 eV. The sphere's plasmon needs ε₁ near −3.5 and a small ε₂.", "From 3.84 eV to 4.35 eV, ε₁ is negative for one polarisation and positive for another, and that is the widest of several such stretches. But to count as hyperbolic it has to be larger in size than ε₂ in both, and no such range is 0.05 eV wide. Within that stretch it comes nearest at 3.97 eV, where ε is −1.9 + 24i along a, 1.7 + 22i along b and 0.64 + 24i along c."]}, "run_times": {"this_property": ["r²SCAN single point with independent-particle optics (6 atoms, 800 k-points, 77 bands, k·p interpolation between the k-points): 68 s on 4 vCPUs (AMD EPYC)."]}}